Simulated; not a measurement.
{"step": "BC* → B* + C*", "face": "Ir(111)", "about": "Part of a survey of atoms and small clusters of C, B, Si and P, some with N or O, which a precursor or co-reactant might leave in the thermal atomic layer deposition of Ir on itself. The slab was cut from the crystal at rev-vdW-DF2's lattice (a = 3.859 Å), and is 11.1 Å thick, with its lowest 67% of atoms held. In rev-vdW-DF2's tests of this slab with Cl, CO and an adatom, a finer k-mesh than the energies' moved an energy of adsorption by up to 0.02 eV (1.0%), a wider cell (where the site was the same) by 0.05 eV (2.3%), and more held layers by 0.06 eV (2.9%), where the percentages are of those energies' mean size.", "method": "Plane-wave PAW DFT in our DFT code. rev-vdW-DF2 made the structures and vibrations, from starts that learned potentials proposed, and r²SCAN+rVV10, optB88-vdW and RPBE are single points on those structures. optB88-vdW is close kin to rev-vdW-DF2, so their agreement shows little, and RPBE has no dispersion, so it binds large fragments too weakly. A star marks what is adsorbed. Each fragment is alone in its cell on a clean face, where a film that grows is crowded and rough. Energies are electronic, with no zero-point energy unless they say so. The slab is Ir96, with its lowest 64 atoms held, in a cell of 1.03 nm² by 25 Å, with a dipole correction. Its k-mesh is 2×2 shifted for structures and 3×3 shifted for energies, which are extrapolated from a Gaussian smearing of 0.2 eV. Each energy had a search for lower electronic states. rev-vdW-DF2's also tested for a magnet, and the other methods have spin only where it found one. Wavenumbers are with the slab held still, so by the reduced mass the stretch of a bond to one of its atoms is too low, by up to about half where that atom is much the lighter. Reactants and products are each at their lowest found, and apart, from runs that aren't among those timed here. Atoms count as bonded within 1.22 times the sum of their covalent radii plus 0.1 Å, and hollows of different stacking aren't told apart.", "search": "The learned potential PET-MAD began 18 scans and 40 guesses with the bonds half made, and refined the lowest, which it also tried at 24 other places. Another learned potential climbed from 32 copies of the lowest tops. DFT tried 2 of the lowest paths, and a lower one may exist. Moves between sites and conformers are taken to be faster than the step. One calculator jumped between all these structures, which is the likely cause of any warning on its trajectory's energy.", "known_errors": ["Against 15 barriers of small molecules on Ru, Rh, Ir and NiAl, derived from measurements (three are those of functionals that match molecular beams, one of them RPBE), the mean absolute error was 0.41 eV (46% of the mean size) in rev-vdW-DF2, 0.50 (55%) in r²SCAN+rVV10, 0.35 (39%) in optB88-vdW and 0.16 (18%) in RPBE. On average rev-vdW-DF2 put the 7 from the gas 0.56 eV (77%) too low, the 5 splittings on the surface 0.29 eV (31%) too low and the 3 recombinations 0.28 eV (22%) too high. In rev-vdW-DF2, 29 differences between them of over 0.2 eV (0.87 on average) were 58% off, and 86% had the right sign. So rev-vdW-DF2 missed our pass mark (0.2 eV and 25%, with differences under 50% off and 85% right in sign). RPBE met it. Trends between faces are barely tested. No measured case had a halogen, a precursor or a large ligand, or was on Mo or a silicide.", "No measured case had B, Si, P, a bare cluster or a C–C scission, and the error in an energy of formation grows with each atom.", "A random 162 steps were searched again on PET-MAD alone, about three times as hard and from another seed. In rev-vdW-DF2 its top was over 0.1 eV lower (about 14% of a typical barrier) in 24, and that much higher in 11. Only 10 of the lower ones were converged saddles that lead to the products, and those were at most 0.5 eV lower.", "As a test of the program alone, VASP made r²SCAN+rVV10 single points on the same structures for 1099 steps of smaller fragments without spin. Its barriers differed from our DFT code's by a mean 0.004 eV (0.6% of their mean size), and by at most 0.03."], "outcome": "The top is a saddle that was converged on DFT's forces, with a negative curvature along its mode. DFT relaxations from its two sides gave the structures before and after it. Those could stop at 0.05 eV/Å, so either may be a shelf and no true minimum.", "top_above_the_reactants_eV": {"rev-vdW-DF2": 0.94, "r²SCAN+rVV10": 0.95, "optB88-vdW": 0.95, "RPBE": 0.99, "range": "0.05 eV, 5% of their mean size (0.01 eV without RPBE)"}, "reaction_energy_eV": {"rev-vdW-DF2": -0.36, "r²SCAN+rVV10": -0.47, "optB88-vdW": -0.35, "RPBE": -0.28, "range": "0.19 eV, 52% of their mean size (0.12 eV without RPBE)", "signs": "agree"}, "rates": {"about": "By transition-state theory, at kT/h over the highest in free energy of the top and the two sides, with no tunnelling, diffusion or count of equivalent paths. Where two fragments meet, a constant is per site, and is to be multiplied by both coverages. The adsorbate's atoms vibrate harmonically on a rigid slab, with imaginary modes and those under 50 cm⁻¹ raised to that, which understates the entropy of what is loosely bound.", "°C": [200, 300, 400], "forward": {"rev-vdW-DF2_zero_point_change_to_the_top_eV": -0.03, "rev-vdW-DF2_prefactor_over_the_top_at_300_°C_per_s": "6.4e+12", "log10_rate_constant_per_s": {"rev-vdW-DF2": [3.1, 4.8, 6.0], "r²SCAN+rVV10": [3.0, 4.8, 6.0], "optB88-vdW": [3.0, 4.8, 6.0], "RPBE": [2.6, 4.4, 5.7], "range": [0.5, 0.4, 0.3], "range_without_RPBE": [0.1, 0.0, 0.0]}}, "backward": {"rev-vdW-DF2_zero_point_change_to_the_top_eV": -0.03, "rev-vdW-DF2_prefactor_over_the_top_at_300_°C_per_s": "8.8e+12", "log10_rate_constant_per_s": {"rev-vdW-DF2": [-0.7, 1.7, 3.4], "r²SCAN+rVV10": [-1.8, 0.8, 2.6], "optB88-vdW": [-0.6, 1.8, 3.5], "RPBE": [-0.3, 2.1, 3.7], "range": [1.5, 1.3, 1.1], "range_without_RPBE": [1.2, 1.0, 0.9]}}}, "in_rev-vdW-DF2": {"apart": {"BC*": "B to 3 Ir; C to 3 Ir", "B*": "B to 3 Ir", "C*": "C to 3 Ir"}, "along_the_path": {"before": {"eV_against_the_top_on_the_structures_mesh": -0.86, "parting_B1–C2_Å": 1.53, "bonded": "B to 3 Ir; C to 3 Ir"}, "top": {"eV_against_the_top_on_the_structures_mesh": 0.0, "parting_B1–C2_Å": 2.16, "bonded": "B to 2 Ir; C to 3 Ir"}, "after": {"eV_against_the_top_on_the_structures_mesh": -0.96, "parting_B1–C2_Å": 2.99, "bonded": "B to 3 Ir; C to 3 Ir"}}, "at_the_top": {"bonds_to_the_slab_Å": {"B1–Ir(s)": [1.94, 1.98], "C2–Ir(s)": [1.94, 1.94, 2.03]}, "bader_charge_e": 0.03, "bader_charges_e": {"B1": 0.51, "C2": -0.49}, "work_function_eV": {"clean": 5.75, "with_it": 5.69}, "d_band_centre_of_the_bonded_atoms_when_clean_eV": -2.13, "largest_move_of_a_slab_atom_Å": 0.17, "wavenumbers_cm-1": "334i 417 505 562 598 627", "structure_Å": "B1 0.00 0.00 1.39; C2 1.40 -1.63 1.17; Ir(s) -1.45 0.06 0.10; Ir(s) 1.52 0.11 0.12; Ir(s) -0.04 -2.35 0.10; Ir(s) 2.84 -2.35 0.10"}}, "run_times": ["a search for a fragment's poses with the learned potential PET-MAD (98 atoms): 160 s on 16 vCPUs (Intel Xeon).", "a search for a step's saddles with the learned potential PET-MAD (98 atoms): 400 s on 16 vCPUs (AMD EPYC).", "rev-vdW-DF2 search for a saddle and its ends in our DFT code, with the learned potential PET-MAD choosing the steps (98 atoms): 1,026 s on 16 vCPUs (Intel Xeon).", "rev-vdW-DF2 relaxation of a slab in our DFT code (96 atoms): 58 s on 16 vCPUs (AMD EPYC).", "rev-vdW-DF2 single point on a slab in our DFT code, with a search for lower electronic states, 3 runs (96 to 98 atoms): 31 to 507 s each on 16 vCPUs (AMD EPYC).", "r²SCAN+rVV10 single point on a slab in our DFT code, with a search for lower electronic states, 2 runs (96 to 98 atoms): 200 to 594 s each on 16 vCPUs (AMD EPYC, Intel Xeon).", "optB88-vdW single point on a slab in our DFT code, with a search for lower electronic states, 2 runs (96 to 98 atoms): 49 to 121 s each on 16 vCPUs (AMD EPYC, Intel Xeon).", "RPBE single point on a slab in our DFT code, with a search for lower electronic states, 2 runs (96 to 98 atoms): 59 to 87 s each on 16 vCPUs (AMD EPYC, Intel Xeon).", "searches for saddles and their ends with a learned potential, and not DFT (98 atoms): 11 s on one shared H100.", "rev-vdW-DF2 force constants of an adsorbate by finite differences in our DFT code (98 atoms): 369 s on 16 vCPUs (Intel Xeon)."]}